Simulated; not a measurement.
{"formula": "Tb8CrTe13Cl", "space_group": "Cmc2_1", "property": "orbital make-up of the electronic states", "method": {"name": "r²SCAN+rVV10, with Löwdin's projections of the states", "program": "our DFT code", "known_error": "In our tests on 61 crystals, our DFT code and VASP agreed within 0.05 eV on a centre and 1 point on a share nine times in ten, but another choice of orbitals often changes a share by 10 to 60% of itself, and typically moves a centre by 0.1 eV, or by 0.3 for an early metal's d and 0.7 for a metal's p."}, "notes": ["Our DFT code projects the states on free atoms' orbitals, made orthogonal by Löwdin's method, and our own script averages over energy, so counts and shares are approximate.", "A shell's centre is the mean energy of the middle 80% of its filled states, over all its element's atoms, and its marks are the means around their 10% and 90% points. Its count includes its share of the bonds, so a formally empty shell has one too.", "Energies are from the Fermi level, and states are counted down to −17 eV. A shell may have gaps between its marks, so its centre is a mean and needn't be a level. Weight in a distant band can pull a mark far out, and the centre too.", "Densities of states are of both spins, and are converged to about 5%, except beside narrow peaks and in dips. Those at the Fermi level are averaged over about 0.1 eV, so beside a steep edge they take in its tail.", "The rest of the states lies in shells that aren't named, such as most elements' outer s, or in no orbital, as between the atoms. Most metals' empty p shells aren't projected on, so their neighbours' counts and shares take in part of that weight.", "The d shell of Tb is wide enough to take in part of the neighbours' states, so its weight in the filled states and at the Fermi level can be too high.", "These states are calculated without spin–orbit coupling, which would split Te 5p.", "The remaining notes are on the crystal's structure and ground state.", "Tb is calculated as trivalent, with its 4f electrons held in the core, so their moment and levels are left out. Its PAW file is pslibrary's, regenerated with an added f projector that was set by agreement with VASP.", "r²SCAN+rVV10 can give a metal moments that are too large, or that the real one lacks, and can choose the wrong order."], "caution": "The crystal's structure or ground state is in some doubt; see the notes after the results.", "values": {"filled_shells": {"Tb 5d": {"electrons_per_atom": 2.0, "centre_eV": null, "lower_mark_eV": null, "upper_mark_eV": -1.2}, "Cr 3d": {"electrons_per_atom": 4.8, "centre_eV": -2.2, "lower_mark_eV": -4.2, "upper_mark_eV": -1.2}, "Te 5s": {"electrons_per_atom": 1.7, "centre_eV": -11.15, "lower_mark_eV": -11.9, "upper_mark_eV": -9.7}, "Te 5p": {"electrons_per_atom": 4.5, "centre_eV": -2.74, "lower_mark_eV": -4.6, "upper_mark_eV": -1.0}, "Cl 3p": {"electrons_per_atom": 5.4, "centre_eV": -5.49, "lower_mark_eV": -6.0, "upper_mark_eV": -3.1}}, "states_at_the_fermi_level_per_eV_per_atom": 0.038, "mean_states_per_eV_per_atom_in_ranges_from_the_fermi_level": {"−1.5 to 0 eV": 0.44, "−0.3 to 0 eV": 0.13, "0 to 0.3 eV": 0.023, "0 to 1.5 eV": 0.19}, "shares_at_the_fermi_level_percent": {"Te 5p": 75, "Tb 5d": 18, "Te 5s": 1, "Cr 3d": 1, "the rest": 5}, "states_at_the_fermi_level_per_eV_per_atom_of_its_element": {"Tb 5d": 0.02, "Cr 3d": 0.007, "Te 5s": 0.001, "Te 5p": 0.051, "Cl 3p": 0.002}}, "structure": {"cell": {"a": 4.172, "b": 26.421, "c": 23.685}, "sites": [["Tb", "4a", 0, 0.0181, 0], ["Tb", "4a", 0, 0.0521, 0.3338], ["Tb", "4a", 0, 0.1073, 0.1621], ["Tb", "4a", 0, 0.1477, 0.4955], ["Tb", "4a", 0, 0.2753, 0.1827], ["Tb", "4a", 0, 0.3068, 0.5098], ["Tb", "4a", 0, 0.368, 0.3427], ["Tb", "4a", 0, 0.4407, 0.1749], ["Cr", "4a", 0, 0.2914, 0.8369], ["Te", "4a", 0, 0.0622, 0.7774], ["Te", "4a", 0, 0.1307, 0.941], ["Te", "4a", 0, 0.1435, 0.6364], ["Te", "4a", 0, 0.1731, 0.2727], ["Te", "4a", 0, 0.2024, 0.7799], ["Te", "4a", 0, 0.2435, 0.4017], ["Te", "4a", 0, 0.2747, 0.0431], ["Te", "4a", 0, 0.3043, 0.6422], ["Te", "4a", 0, 0.3776, 0.8974], ["Te", "4a", 0, 0.4142, 0.5629], ["Te", "4a", 0, 0.4343, 0.0376], ["Te", "4a", 0, 0.4497, 0.7364], ["Te", "4a", 0, 0.4814, 0.3992], ["Cl", "4a", 0, -0.0006, 0.1316]], "relaxed_in": "r²SCAN+rVV10", "starting_structure": "a measured one from the Crystallography Open Database"}, "ground_state": {"method": "r²SCAN+rVV10", "program": "our DFT code", "energy_above_hull_meV_per_atom": 0, "magnetic_order_without_4f_moments": "ferromagnetic", "kind_of_order_is_decided_in_this_method": false}, "notes_on_the_results": {"notes": ["Part of Tb 5d lies far down, among the s bands, which pull its lower mark down to −9.5 eV, and can pull its centre too, which comes out at −3.27 eV, so neither is given as a value.", "Within 1.5 eV of the Fermi level the density of states, per eV and atom and averaged over about 0.1 eV, is highest (0.87) at the lower end of that range. Within 1.5 eV of the Fermi level it is lowest (0.023) at +0.10 eV.", "The remaining notes are on the crystal's structure and ground state.", "The magnetic order is undecided, since the lowest states are too close to rank with confidence.", "The ground state's bands, in r²SCAN+rVV10, touch or overlap only slightly, and that functional can close a real gap.", "The ground state leaves out spin–orbit coupling, which would change its few states at the Fermi level."]}, "run_times": {"this_property": ["Our DFT code, r²SCAN+rVV10 single point with density of states (46 atoms, 243 k-points, 768-point k-mesh for the density of states, spin-polarised): 78 min on 32 vCPUs (Intel Xeon)."]}}